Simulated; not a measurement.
{"material": "amorphous Hf₀.₆Al₀.₄O₁.₈ on InP", "family": "amorphous insulators on silicon, germanium and other cubic channels", "design": {"channel": "InP", "host": "Hf", "guest": "Al", "share": 0.4, "nitrogen": 0}, "what": "one cell of amorphous Hf₀.₆Al₀.₄O₁.₈", "formula": "Al16Hf24O72", "method": "Quenched from the melt with the learned potential PET-MAD, which also gave the vibrations, and relaxed with its cell in r²SCAN (our DFT code). The gap with vibrations is from one snapshot, so its difference from the gap at rest is noisy. A gap is at Γ. It passes over one filled level for every 20 anions, and up to as many empty ones that are spread over fewer than ten atoms. The optical permittivity is from r²SCAN in VASP.", "check_against_measurements": {"summary": "This method failed its check, against internal photoemission from one group on 12 channels and photoemission from seven groups on silicon. Between channels, a change in the insulator's conduction edge over the channel's valence edge was 0.68 eV off (root mean square), where 0.5 was allowed and predicting no change gives 0.70. A change of insulator was 0.69 eV off for electrons, against 0.64, and 0.87 for holes, against 0.92. Without silica, both were about twice as far off as predicting no change. Against internal photoemission, the conduction edges of insulators other than silica lay 0.5 eV too low on silicon, on average, and 0.5 eV too high on germanium. Barriers for holes were 0.7 eV too high on average, and Al₂O₃'s and HfO₂'s on silicon 0.9 to 2.3 eV too high. Nine of the alloy channels weren't compared, SiGe among them. The channel's gap, which the barrier for electrons subtracts, is unchecked, as are the density, the permittivity and the bonds.", "properties": {}}, "caveats": ["By our own rule, a cell is partly crystallised if its cations' strongest Bragg peak is over half a perfect crystal's. Glassy ones have 0.15 to 0.4 of it, and some lie between.", "The hybrid's gaps of these glasses can miss those of real films by about 2 eV either way. Silica's is 9.9 eV against a measured 8.9 (Afanas'ev and Stesmans, 2000)."], "quench_ps": 14.1, "partly_crystallised": false, "density_g_cm3": 6.548, "optical_permittivity_zz": 3.364, "gap_ev": {"r2scan": 4.784, "hse06": 5.866, "dielectric_dependent_pbe0": 7.07, "dielectric_dependent_pbe0_with_vibrations": 6.789}, "cations": {"Al": {"anions_around": 4.188, "median_bond_angstrom": 1.779}, "Hf": {"anions_around": 5.958, "median_bond_angstrom": 2.079}}, "largest_force_left_ev_angstrom": 0.03, "structure_from_learned_potential": {"lattice_angstrom": [[11.371, 0.0, 0.0], [0.0, 11.371, 0.0], [0.0, 0.0, 11.371]], "sites_fractional": [["Al", 0.0008, 0.3301, 0.0463], ["O", 0.2239, 0.4164, 0.7573], ["Hf", 0.9426, 0.5473, 0.4736], ["O", 0.6888, 0.236, 0.2803], ["Hf", 0.6931, 0.6754, 0.3048], ["Al", 0.4988, 0.0308, 0.3342], ["Al", 0.6212, 0.22, 0.7352], ["O", 0.7407, 0.3526, 0.4592], ["O", 0.7617, 0.0357, 0.6002], ["O", 0.4845, 0.9137, 0.5684], ["O", 0.1989, 0.9881, 0.5414], ["Hf", 0.381, 0.3984, 0.6844], ["Hf", 0.0103, 0.9212, 0.8987], ["O", 0.6789, 0.3182, 0.01], ["O", 0.7432, 0.7994, 0.1826], ["O", 0.0405, 0.6645, 0.5636], ["O", 0.3693, 0.703, 0.9755], ["Hf", 0.0622, 0.3428, 0.7874], ["O", 0.0329, 0.7925, 0.365], ["Al", 0.4403, 0.512, 0.438], ["O", 0.2568, 0.3525, 0.2547], ["O", 0.7965, 0.5775, 0.5565], ["Al", 0.2168, 0.501, 0.2565], ["Hf", 0.399, 0.7306, 0.2991], ["O", 0.8495, 0.8719, 0.9713], ["O", 0.5207, 0.3285, 0.7899], ["O", 0.2719, 0.7778, 0.197], ["O", 0.4016, 0.5253, 0.8171], ["O", 0.055, 0.2043, 0.658], ["O", 0.7603, 0.8005, 0.6952], ["Hf", 0.5797, 0.8448, 0.1112], ["Hf", 0.4596, 0.0783, 0.6274], ["O", 0.5853, 0.2106, 0.5798], ["O", 0.6222, 0.7768, 0.952], ["O", 0.8026, 0.6036, 0.9773], ["Hf", 0.1399, 0.8159, 0.5175], ["Al", 0.219, 0.2467, 0.9966], ["O", 0.8685, 0.6257, 0.3217], ["Hf", 0.7848, 0.7394, 0.8722], ["O", 0.6899, 0.4999, 0.2386], ["O", 0.1854, 0.8637, 0.9391], ["O", 0.1786, 0.0259, 0.2751], ["Hf", 0.6542, 0.1767, 0.1191], ["Al", 0.9054, 0.8793, 0.4004], ["O", 0.5409, 0.6923, 0.1838], ["O", 0.4245, 0.5608, 0.591], ["Al", 0.8364, 0.1745, 0.8936], ["Hf", 0.2042, 0.0956, 0.7143], ["Hf", 0.1865, 0.7221, 0.0599], ["Hf", 0.0785, 0.6494, 0.7434], ["O", 0.5041, 0.3836, 0.3615], ["Al", 0.1331, 0.0754, 0.1409], ["O", 0.7643, 0.2298, 0.7727], ["O", 0.2686, 0.1082, 0.0586], ["Hf", 0.2731, 0.4981, 0.9393], ["Hf", 0.93, 0.0511, 0.6446], ["Al", 0.0054, 0.6762, 0.262], ["O", 0.9708, 0.9154, 0.5385], ["Hf", 0.666, 0.8901, 0.5558], ["O", 0.0841, 0.5546, 0.3153], ["O", 0.2218, 0.7471, 0.6672], ["O", 0.1265, 0.3876, 0.9628], ["O", 0.5416, 0.6287, 0.392], ["O", 0.0784, 0.9716, 0.7389], ["O", 0.5597, 0.0797, 0.7611], ["O", 0.9437, 0.2839, 0.9088], ["O", 0.3331, 0.5657, 0.336], ["O", 0.9128, 0.1627, 0.4937], ["O", 0.7602, 0.8133, 0.4263], ["O", 0.4447, 0.9434, 0.0215], ["O", 0.1595, 0.6259, 0.8968], ["O", 0.6648, 0.6121, 0.7863], ["O", 0.6638, 0.0006, 0.1375], ["O", 0.9017, 0.0496, 0.8263], ["Hf", 0.7437, 0.4731, 0.0695], ["O", 0.5516, 0.4909, 0.9956], ["O", 0.8114, 0.1252, 0.0421], ["Hf", 0.843, 0.96, 0.1288], ["Hf", 0.3491, 0.2809, 0.3741], ["O", 0.5138, 0.1842, 0.0024], ["O", 0.3817, 0.099, 0.4204], ["O", 0.4792, 0.1284, 0.2139], ["O", 0.8944, 0.4067, 0.117], ["O", 0.1733, 0.1918, 0.8557], ["O", 0.0218, 0.9927, 0.0665], ["O", 0.3501, 0.3384, 0.9795], ["O", 0.1772, 0.2098, 0.4392], ["O", 0.4867, 0.8896, 0.2772], ["O", 0.8859, 0.9837, 0.2919], ["O", 0.3088, 0.7787, 0.455], ["Al", 0.7053, 0.657, 0.645], ["Hf", 0.41, 0.7403, 0.6071], ["O", 0.9676, 0.7602, 0.8191], ["O", 0.0266, 0.7248, 0.1204], ["O", 0.0122, 0.3968, 0.5052], ["O", 0.6251, 0.0358, 0.422], ["Al", 0.5151, 0.3379, 0.9508], ["O", 0.3368, 0.2077, 0.6577], ["Al", 0.2237, 0.0647, 0.4113], ["Al", 0.4177, 0.0882, 0.0753], ["Hf", 0.3563, 0.8675, 0.8874], ["Al", 0.0419, 0.2517, 0.5019], ["O", 0.3422, 0.3882, 0.5066], ["O", 0.3379, 0.9914, 0.7588], ["O", 0.4492, 0.7687, 0.7757], ["O", 0.5875, 0.7277, 0.5794], ["Al", 0.6574, 0.3812, 0.3355], ["O", 0.2321, 0.5502, 0.1077], ["O", 0.0937, 0.2231, 0.1045], ["Hf", 0.7308, 0.1792, 0.4685], ["Hf", 0.5225, 0.6316, 0.8931], ["O", 0.9971, 0.4967, 0.747]]}, "structure_after_r2scan": {"lattice_angstrom": [[11.203, 0.0, 0.057], [0.0, 11.747, 0.315], [0.057, 0.315, 11.315]], "sites_fractional": [["Al", 0.9944, 0.3164, 0.0275], ["O", 0.2182, 0.4324, 0.751], ["Hf", 0.9425, 0.5389, 0.5014], ["O", 0.6791, 0.2412, 0.2783], ["Hf", 0.7, 0.6725, 0.3041], ["Al", 0.4951, 0.0296, 0.3269], ["Al", 0.6091, 0.2239, 0.7334], ["O", 0.756, 0.3468, 0.4517], ["O", 0.7558, 0.0316, 0.5978], ["O", 0.4875, 0.9133, 0.5721], ["O", 0.1951, 0.9854, 0.5306], ["Hf", 0.3845, 0.4326, 0.6977], ["Hf", 0.0114, 0.9156, 0.8939], ["O", 0.6726, 0.3239, 0.0147], ["O", 0.7482, 0.8022, 0.1825], ["O", 0.0387, 0.6619, 0.5688], ["O", 0.373, 0.7182, 0.9892], ["Hf", 0.0582, 0.3485, 0.7569], ["O", 0.0379, 0.7881, 0.3661], ["Al", 0.4466, 0.5162, 0.4448], ["O", 0.2704, 0.3587, 0.2865], ["O", 0.7939, 0.5722, 0.5775], ["Al", 0.2242, 0.4997, 0.2724], ["Hf", 0.4001, 0.734, 0.3022], ["O", 0.8495, 0.8699, 0.9707], ["O", 0.5169, 0.3381, 0.7862], ["O", 0.2682, 0.7716, 0.2018], ["O", 0.3924, 0.5411, 0.8316], ["O", 0.046, 0.188, 0.6547], ["O", 0.7615, 0.7993, 0.6928], ["Hf", 0.5832, 0.8512, 0.1117], ["Hf", 0.4631, 0.0737, 0.6205], ["O", 0.5837, 0.2107, 0.5744], ["O", 0.6205, 0.7825, 0.9543], ["O", 0.7975, 0.6083, 0.9835], ["Hf", 0.1406, 0.8185, 0.5178], ["Al", 0.2185, 0.2421, 0.9783], ["O", 0.873, 0.6183, 0.3442], ["Hf", 0.7819, 0.7435, 0.8755], ["O", 0.6959, 0.5015, 0.2381], ["O", 0.1849, 0.8584, 0.9409], ["O", 0.1768, 0.0288, 0.2677], ["Hf", 0.6552, 0.1762, 0.1166], ["Al", 0.9098, 0.8744, 0.3944], ["O", 0.5423, 0.6993, 0.1862], ["O", 0.4319, 0.5745, 0.5958], ["Al", 0.8395, 0.1677, 0.8799], ["Hf", 0.2029, 0.0959, 0.7038], ["Hf", 0.1883, 0.7162, 0.0637], ["Hf", 0.077, 0.6485, 0.751], ["O", 0.5084, 0.3878, 0.3829], ["Al", 0.1347, 0.0715, 0.1286], ["O", 0.7541, 0.2287, 0.7695], ["O", 0.2703, 0.1043, 0.0398], ["Hf", 0.2609, 0.4896, 0.9524], ["Hf", 0.9287, 0.0417, 0.637], ["Al", 0.0121, 0.6673, 0.2792], ["O", 0.9673, 0.9106, 0.5334], ["Hf", 0.6702, 0.8882, 0.547], ["O", 0.0892, 0.5461, 0.3365], ["O", 0.2189, 0.7477, 0.6691], ["O", 0.1226, 0.3813, 0.9522], ["O", 0.5541, 0.625, 0.3961], ["O", 0.08, 0.9677, 0.7337], ["O", 0.5444, 0.0902, 0.7649], ["O", 0.9486, 0.275, 0.8861], ["O", 0.3386, 0.5724, 0.3434], ["O", 0.9096, 0.16, 0.4855], ["O", 0.7633, 0.811, 0.421], ["O", 0.4497, 0.9478, 0.0157], ["O", 0.1615, 0.6255, 0.905], ["O", 0.6566, 0.6221, 0.7959], ["O", 0.6689, 0.0015, 0.1294], ["O", 0.8979, 0.0437, 0.8183], ["Hf", 0.7418, 0.4713, 0.0693], ["O", 0.5458, 0.4901, 0.9997], ["O", 0.8158, 0.1295, 0.0347], ["Hf", 0.8466, 0.9607, 0.1222], ["Hf", 0.348, 0.2838, 0.4178], ["O", 0.5204, 0.1864, 0.9897], ["O", 0.3804, 0.1017, 0.408], ["O", 0.4868, 0.1162, 0.1965], ["O", 0.8922, 0.3934, 0.1007], ["O", 0.1854, 0.2041, 0.8321], ["O", 0.0253, 0.9906, 0.0553], ["O", 0.3496, 0.3355, 0.9771], ["O", 0.1667, 0.2085, 0.4372], ["O", 0.4878, 0.8902, 0.2787], ["O", 0.892, 0.9795, 0.2841], ["O", 0.3126, 0.7824, 0.457], ["Al", 0.7024, 0.661, 0.652], ["Hf", 0.4112, 0.7484, 0.6121], ["O", 0.9682, 0.7593, 0.8217], ["O", 0.0286, 0.7114, 0.1324], ["O", 0.0179, 0.3859, 0.5572], ["O", 0.6213, 0.0372, 0.4182], ["Al", 0.5165, 0.3409, 0.9514], ["O", 0.3297, 0.1898, 0.6135], ["Al", 0.219, 0.0706, 0.4013], ["Al", 0.4224, 0.0878, 0.0596], ["Hf", 0.3583, 0.8721, 0.8892], ["Al", 0.0338, 0.2492, 0.5052], ["O", 0.3411, 0.4062, 0.5276], ["O", 0.335, 0.9902, 0.7524], ["O", 0.446, 0.7717, 0.7807], ["O", 0.5888, 0.7321, 0.576], ["Al", 0.6591, 0.3821, 0.3364], ["O", 0.234, 0.5444, 0.1172], ["O", 0.093, 0.2141, 0.0887], ["Hf", 0.7271, 0.1782, 0.4638], ["Hf", 0.5171, 0.6397, 0.9101], ["O", 0.989, 0.5033, 0.7546]]}, "run_times": ["r²SCAN and HSE06 on the channel's crystal in our DFT code (8 atoms): 28 s on 16 vCPUs (AMD EPYC).", "melt, quench and vibrations of the glass with PET-MAD, 6 runs (112 atoms): 1,629 to 2,533 s each on 4 vCPUs (AMD EPYC).", "r²SCAN relaxation of the glass in our DFT code, 6 runs (112 atoms): 223 to 724 s each on 16 vCPUs (AMD EPYC, Intel Xeon).", "levels of the glass in our DFT code, once with HSE06 and twice with dielectric-dependent PBE0, 6 runs (112 atoms): 414 to 774 s each on 16 vCPUs (AMD EPYC, Intel Xeon).", "melt and quench of the insulator on the channel with PET-MAD, 10 runs (254 atoms): 1,169 to 1,698 s each on 16 vCPUs (AMD EPYC).", "r²SCAN relaxation of the stack in our DFT code, 10 runs (254 atoms): 246 to 497 s each on 16 vCPUs (AMD EPYC, Intel Xeon)."]}